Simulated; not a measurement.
{"material": "YWC2", "space_group": "Pnma (62)", "method": "Plane-wave PAW DFT in our DFT code, on a perfect, fully ordered crystal, which may really be disordered, or stable only at another pressure or temperature. The main method, r²SCAN, relaxed it at 0 K within its space group, and searched its primitive cell for a lower electronic or magnetic state. Its Fermi surface is in r²SCAN, PBEsol, LAK (the meta-GGA of Lebeda, Aschebrock and Kümmel), HSE06 and r²SCAN with spin–orbit coupling, all from that structure and any moments, with no further search. Spin–orbit coupling is left out unless it's named. The interpolated bands were cut into sheets at a row of energies, for a thermal mean at 295 K, and Chambers's formula was summed over the electrons' semiclassical orbits on them, without magnetic breakdown. Except in any section on phonons, the scattering isn't calculated. Every state is assumed to have either the same mean free path λ or the same relaxation time, whose size then cancels from the weak-field Hall coefficient. In r²SCAN with spin–orbit coupling the sheets are the program's coarser ones, since the run with the usual ones failed. The Hall tensors for assumed scattering in r²SCAN with spin–orbit coupling, at 295 K, and any bands' parts of them, come instead from further runs, in which our own code summed the weak-field limit of Chambers's formula over the sheets' triangles, with no orbits. Those sheets were cut at the usual accuracy, though in r²SCAN with spin–orbit coupling without the program's optional refinement.", "definitions": "The Hall tensor R is that of E = (R B) × J, and is negative for electrons. Its mean is a third of its trace. The Hall density is 1/|eR|, from that mean, and counts the carriers only for a single round pocket. ρλ is the resistivity times an equal path, and its mean is that of the mean conductivity. The Hall mobility is the size of the mean R over the mean resistivity, so in an anisotropic metal it mixes directions. It's left out where the anisotropy is extreme, or puts it above the mobility for every choice of axes. The ballistic conductance is per area of the named plane. x lies along a, y in the plane of a and b, and z at right angles to both.", "tests": "Our tests, as shares of a Hall tensor's largest component (or of 0.5e-10 m³/C, if that is more), for assumed scattering: in the main method, finer meshes and sheets moved about 4,000 metals' tensors at 0 K by a median 0.3%, about one in 100 by over 10%, and the worst by 56%. Our own sum over the triangles stands in for the orbits where the usual sheets failed, where ρλ differs over tenfold between directions, or where the tensors at 0 and 295 K lie very far apart. In PBEsol, VASP with BoltzTraP2 repeated 131 cells of up to 8 atoms within a median 2.5% for equal paths and 5% for equal times, though a tenth were over about 20% off, and the worst 73%. The finer settings moved the mean transverse magnetoresistance at 100 T nm by a median 0.3% of itself and up to 20%, where it's over 0.001%. HSE06's k-mesh is twice as coarse as the others', and neither it nor the phonons' meshes were tested.", "lab_check": "Our Hall coefficients missed their lab check, which was fixed beforehand for equal paths. In 15 nonmagnetic compounds at room temperature, two of them silicides and none an aluminide, the main method's differed from the measured ones by a median 59%, with one sign wrong, and 5 of 14 elements' signs were wrong too. For equal times the compounds' differed by 57%, with no sign wrong. With the phonons' own scattering they differed by 39%, with no sign wrong, in the 14 that gave a value. Most of the measurements are of films or were read off figures, and three doubtful ones were left out. Other studies of three of our worst misses, which we looked for only afterwards, differ from those used by up to tenfold and lie nearer to ours, so these figures may overstate our errors up to twofold.", "doubts": ["Some of these results are doubtful; see the notes after them."], "with_the_phonons'_scattering": "Its phonons weren't calculated, so its stability is unchecked too.", "Hall_coefficient_at_295_K_for_assumed_scattering_1e-10_m3_C": {"r²SCAN": {"equal_mean_free_paths": {"field along a": 0.279, "field along b": -11.9, "field along c": 5.87, "mean": -1.91}, "equal_relaxation_times": {"field along a": 2.38, "field along b": -8.6, "field along c": 7.1, "mean": 0.295}}, "PBEsol": {"equal_mean_free_paths": {"field along a": 0.679, "field along b": -11.8, "field along c": 6.19, "mean": -1.65}, "equal_relaxation_times": {"field along a": 2.97, "field along b": -9.11, "field along c": 7.79, "mean": 0.551}}, "LAK": {"equal_mean_free_paths": {"field along a": -0.35, "field along b": -13.0, "field along c": 6.28, "mean": -2.37}, "equal_relaxation_times": {"field along a": 1.59, "field along b": -9.83, "field along c": 6.78, "mean": -0.485}}, "HSE06": {"equal_mean_free_paths": {"field along a": 0.404, "field along b": -12.1, "field along c": 6.64, "mean": -1.69}, "equal_relaxation_times": {"field along a": 2.51, "field along b": -8.64, "field along c": 7.1, "mean": 0.323}}, "r²SCAN with spin–orbit coupling": {"equal_mean_free_paths": {"field along a": -0.374, "field along b": -12.7, "field along c": 6.47, "mean": -2.19}, "equal_relaxation_times": {"field along a": 1.23, "field along b": -9.23, "field along c": 7.69, "mean": -0.102}}}, "its_mean_for_equal_paths": {"sign": "All 5 methods with a value have it negative, though they share that assumption.", "range_across_methods_1e-10_m3_C": 0.72, "as_percent_of_their_mean_size": 37.0, "equal_times_give_the_opposite_sign_in": ["r²SCAN", "PBEsol", "HSE06"]}, "from_that_mean": {"LAK": {"sign": "as of electrons", "Hall_density_1e22_per_cm3": 2.63, "Hall_density_per_atom": 0.343, "Hall_mobility_for_each_nm_of_path_cm2_V_s": 1.08}, "r²SCAN with spin–orbit coupling": {"sign": "as of electrons", "Hall_density_1e22_per_cm3": 2.85, "Hall_density_per_atom": 0.371, "Hall_mobility_for_each_nm_of_path_cm2_V_s": 0.961}}, "by_band_in_r²SCAN_for_equal_paths": {"about": "The bands near the Fermi level, upwards in energy, but for those with next to no part. Two that a screw axis sticks together on a face of the zone count as one.", "bands": [{"percent_of_the_conductivity": 47.9, "part_of_the_mean_Hall_coefficient_1e-10_m3_C": 5.34}, {"percent_of_the_conductivity": 52.1, "part_of_the_mean_Hall_coefficient_1e-10_m3_C": -7.24}]}, "magnetoresistance": {"about": "The rise of the resistivity in a field, in % and to no finer than 0.001, for equal paths. It depends only on the field times the path. A mean is over fields and currents along x, y and z. These values have no lab check.", "transverse_mean": {"r²SCAN": {"100 T nm": 2.2, "1000 T nm": 58.0}, "PBEsol": {"100 T nm": 2.3, "1000 T nm": 62.0}, "LAK": {"100 T nm": 2.3, "1000 T nm": 56.0}, "HSE06": {"100 T nm": 2.3, "1000 T nm": 56.0}, "r²SCAN with spin–orbit coupling": {"100 T nm": 3.0, "1000 T nm": 79.0}}, "longitudinal_mean": {"r²SCAN": {"100 T nm": 0.89, "1000 T nm": 18.0}, "PBEsol": {"100 T nm": 0.93, "1000 T nm": 20.0}, "LAK": {"100 T nm": 0.93, "1000 T nm": 18.0}, "HSE06": {"100 T nm": 0.99, "1000 T nm": 18.0}, "r²SCAN with spin–orbit coupling": {"100 T nm": 0.76, "1000 T nm": 15.0}}, "in_r²SCAN_at_100_T_nm": {"field along x": {"current along x": 1.4, "current along y": 1.3, "current along z": 3.3}, "field along y": {"current along x": 2.2, "current along y": 0.56, "current along z": 2.4}, "field along z": {"current along x": 2.4, "current along y": 1.5, "current along z": 0.76}}}, "Fermi_surface": {"r²SCAN": {"rho_lambda_1e-16_ohm_m2": {"along a": 34.2, "along b": 17.1, "along c": 19.8, "mean": 21.7}, "mean_speed_1e5_m_s": 4.62, "ballistic_conductance_1e15_S_m2": {"(001)": 0.361, "(100)": 0.252, "(010)": 0.405, "(110)": 0.376, "(101)": 0.294, "(011)": 0.398, "(111)": 0.372}}, "PBEsol": {"rho_lambda_1e-16_ohm_m2": {"along a": 33.1, "along b": 17.3, "along c": 19.1, "mean": 21.4}, "mean_speed_1e5_m_s": 4.3, "ballistic_conductance_1e15_S_m2": {"(001)": 0.369, "(100)": 0.261, "(010)": 0.403, "(110)": 0.375, "(101)": 0.302, "(011)": 0.397, "(111)": 0.372}}, "LAK": {"rho_lambda_1e-16_ohm_m2": {"along a": 35.6, "along b": 17.1, "along c": 20.0, "mean": 22.0}, "mean_speed_1e5_m_s": 4.65, "ballistic_conductance_1e15_S_m2": {"(001)": 0.356, "(100)": 0.244, "(010)": 0.403, "(110)": 0.372, "(101)": 0.286, "(011)": 0.396, "(111)": 0.368}}, "HSE06": {"rho_lambda_1e-16_ohm_m2": {"along a": 35.4, "along b": 17.7, "along c": 20.9, "mean": 22.6}, "mean_speed_1e5_m_s": 5.4, "ballistic_conductance_1e15_S_m2": {"(001)": 0.341, "(100)": 0.241, "(010)": 0.39, "(110)": 0.362, "(101)": 0.281, "(011)": 0.383, "(111)": 0.358}}, "r²SCAN with spin–orbit coupling": {"rho_lambda_1e-16_ohm_m2": {"along a": 35.5, "along b": 17.2, "along c": 22.1, "mean": 22.8}, "mean_speed_1e5_m_s": 4.27, "ballistic_conductance_1e15_S_m2": {"(001)": 0.328, "(100)": 0.236, "(010)": 0.396, "(110)": 0.367, "(101)": 0.274, "(011)": 0.387, "(111)": 0.362}}}, "at_0_K": {"Hall_coefficient_1e-10_m3_C": {"r²SCAN": {"equal_mean_free_paths": {"field along a": -0.245, "field along b": -12.5, "field along c": 5.69, "mean": -2.36}, "equal_relaxation_times": {"field along a": 2.14, "field along b": -9.12, "field along c": 7.13, "mean": 0.051}}}, "largest_change_of_a_component_with_finer_meshes_and_sheets_in_r²SCAN": {"equal_mean_free_paths": {"1e-10_m3_C": 0.019, "percent_of_the_largest_component": 0.2}, "equal_relaxation_times": {"1e-10_m3_C": 0.013, "percent_of_the_largest_component": 0.1}}}, "copper_calculated_likewise": {"Hall_coefficient_at_295_K_1e-10_m3_C": {"with_the_phonons'_scattering": {"r²SCAN": -0.399, "PBEsol": -0.389, "RPBE": -0.477}, "equal_mean_free_paths": {"r²SCAN": -0.357, "PBEsol": -0.358, "LAK": -0.35, "HSE06": -0.375}, "equal_relaxation_times": {"r²SCAN": -0.452, "PBEsol": -0.453, "LAK": -0.444, "HSE06": -0.472}}, "transverse_magnetoresistance_at_100_T_nm_percent": {"r²SCAN": 0.027, "PBEsol": 0.027, "LAK": 0.027, "HSE06": 0.028}}, "structure_in_r²SCAN": {"conventional_cell": {"lengths_A": [5.7196, 3.3793, 10.7789], "angles_deg": [90.0, 90.0, 90.0]}, "primitive_vectors_A": [[5.7196, 0.0, 0.0], [0.0, 3.3793, 0.0], [0.0, 0.0, 10.7789]], "fractional_sites": [["Y", 0.0868, 0.25, 0.1373], ["Y", 0.4132, 0.75, 0.6373], ["Y", 0.9132, 0.75, 0.8627], ["Y", 0.5868, 0.25, 0.3627], ["W", 0.4024, 0.25, 0.8887], ["W", 0.0976, 0.75, 0.3887], ["W", 0.5976, 0.75, 0.1113], ["W", 0.9024, 0.25, 0.6113], ["C", 0.1588, 0.25, 0.7529], ["C", 0.3412, 0.75, 0.2529], ["C", 0.8412, 0.75, 0.2471], ["C", 0.6588, 0.25, 0.7471], ["C", 0.2206, 0.25, 0.4825], ["C", 0.2794, 0.75, 0.9825], ["C", 0.7794, 0.75, 0.5175], ["C", 0.7206, 0.25, 0.0175]]}, "notes_on_the_results": {"doubts": ["In HSE06 the program warned of a possible lower state, with a gap or unpaired spins, though true metals can get that warning too. None was searched for.", "The mean Hall coefficient's sign depends on the scattering: r²SCAN's for equal paths is the opposite of that for equal times, and so may be wrong.", "In r²SCAN its bands' parts of the mean Hall coefficient for equal paths nearly cancel, so unequal scattering could change even its sign.", "In r²SCAN its ρλ differs 2-fold between directions, so a polycrystal's Hall coefficient can lie far from this mean."]}, "run_times": ["r²SCAN relaxation of the crystal, with a search for lower electronic states, in our DFT code (16 atoms): 285 s on 32 vCPUs (AMD EPYC).", "r²SCAN Fermi sheets at 295 K, with their orbits in a magnetic field, in our DFT code (16 atoms): 435 s on 16 vCPUs (Intel Xeon).", "r²SCAN Fermi sheets at 0 K, with their orbits in a magnetic field, in our DFT code, 2 runs (16 atoms): 42 to 121 s each on 16 vCPUs (AMD EPYC 9755, Intel Xeon).", "PBEsol Fermi sheets at 295 K, with their orbits in a magnetic field, in our DFT code (16 atoms): 393 s on 16 vCPUs (Intel Xeon).", "LAK Fermi sheets at 295 K, with their orbits in a magnetic field, in our DFT code (16 atoms): 357 s on 16 vCPUs (Intel Xeon).", "HSE06 Fermi sheets at 295 K, with their orbits in a magnetic field, in our DFT code (16 atoms): 537 s on 16 vCPUs (Intel Xeon).", "r²SCAN with spin–orbit coupling Fermi sheets at 295 K, with their orbits in a magnetic field, in our DFT code, in which at least one calculation stopped for want of memory: 757 s on 16 vCPUs (Intel Xeon).", "r²SCAN with spin–orbit coupling Fermi sheets at 295 K, with their orbits in a magnetic field, in our DFT code (16 atoms): 86 s on 16 vCPUs (Intel Xeon).", "r²SCAN with spin–orbit coupling Fermi sheets at 295 K, for the sum over their triangles, in our DFT code (16 atoms): 147 s on 16 vCPUs (AMD EPYC)."]}